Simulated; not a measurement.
{"formula": "K2BeCl4", "space_group": "P2_1/m", "property": "band gap", "method": {"name": "HSE06, without phonons or spin–orbit coupling, but for the values that name the coupling", "program": "dft"}, "notes": ["HSE06's band edges were sought on its k-mesh, at points where the ground state's bands lie at or near their edges, and where its own levels pointed to a narrower gap. So a place that symmetry doesn't fix is usually taken from those bands, and is only rough.", "Coordinates of k are in the reciprocal axes of the conventional cell."], "values": {"band_gap_eV": 6.98, "gap_type": "indirect, but nearly direct", "valence_top_at": "near k = (0.4, 0, −0.6)", "conduction_bottom_at": "Γ", "least_direct_gap_eV": 7.0, "least_direct_gap_at": "Γ", "band_gap_with_spin_orbit_eV": 6.98}, "structure": {"cell": {"a": 6.373, "b": 6.702, "c": 8.732, "beta": 109.7}, "sites": [["K", "2e", 0.1764, 0.25, 0.4077], ["K", "2e", 0.3053, 0.25, 0.9679], ["Be", "2e", 0.6892, 0.25, 0.7787], ["Cl", "2e", 0.847, 0.25, 0.0274], ["Cl", "2e", 0.9078, 0.25, 0.6557], ["Cl", "4f", 0.5092, 0.5072, 0.2803]], "relaxed_in": "r²SCAN+rVV10", "starting_structure": "a calculated one from the Open Quantum Materials Database"}, "ground_state": {"method": "r²SCAN+rVV10", "program": "dft", "energy_above_hull_meV_per_atom": 0, "band_gap_eV": 6.26, "magnetic_order": "none"}, "notes_on_the_results": {"notes": ["Spin–orbit coupling doesn't change the gap in r²SCAN on this structure, and so is taken not to change HSE06's."], "on_the_method": {"known_error": "In our tests on 19 halides to which it gave over 6 eV, HSE06 was 2 eV narrower than the measured gap on average."}}, "run_times": {"this_property": ["HSE06 single point with band energies (14 atoms, 20 k-points, bands at 6 k-points): 7 s on 16 vCPUs (AMD EPYC).", "r²SCAN single point (14 atoms, 24 k-points): 11 s on 4 vCPUs (Intel Xeon).", "r²SCAN single point (14 atoms, 120 k-points): 5 s on 16 vCPUs (AMD EPYC).", "r²SCAN single point with band energies (14 atoms, 24 k-points, bands at 86 k-points): 6 s on 16 vCPUs (AMD EPYC).", "r²SCAN single point with band energies (14 atoms, 24 k-points, bands at 16 k-points): 13 s on 4 vCPUs (Intel Xeon).", "r²SCAN+SOC single point with band energies (14 atoms, 24 k-points, with a search for the band edges over many further k-points): 26 s on 16 vCPUs (Intel Xeon).", "Together these used 13 vCPU-minutes.", "Of these, the runs added for a study of the band edges with spin–orbit coupling (methods run: r²SCAN, r²SCAN+SOC) used 11 vCPU-minutes.", "A calculation may also rest on runs that weren't added for it."]}}